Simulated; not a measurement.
{"formula": "LiCuO", "space_group": "I4/mmm", "property": "Seebeck coefficient against doping and temperature", "of": {"carriers": "electrons"}, "method": {"name": "Boltzmann equation at a constant relaxation time, on HSE06's bands with spin–orbit coupling, as our own script fitted them to its levels and r²SCAN's", "program": "The DFT code and BoltzTraP2 26.3.1", "known_error": "In our only tests with gaps over 1 eV in r²SCAN, on three oxides and TiCoSb, whose gaps reach 2.2 eV, it fell short of all 14 measured coefficients, typically by a third."}, "notes": ["BoltzTraP2 interpolated the bands from 102 k-points that symmetry leaves distinct, and misses further points near the edges by about 1 meV.", "Each mass is that of one parabolic band with as many electrons and the same conductivity or Seebeck coefficient.", "The values without an axis are for grains of all orientations side by side.", "While one sign of carrier conducts, the coefficient depends on how the relaxation time changes with energy, and not on its length. The second set of values has scattering in proportion to the density of states, which in doped crystals missed measurements by more, nearly always falling short, and sometimes had the wrong sign.", "The highest power factor is sought among the dopings of 10¹⁷ to 10²¹ per cm³ that give the coefficient the carriers' own sign, and leave the Fermi level within 0.5 eV of the gap.", "Doping only moves the Fermi level in the static crystal's bands, which is crude at 10²¹ per cm³. Phonon drag and polarons are left out, and whether the crystal can be so doped or so heated isn't calculated.", "The remaining notes are on the crystal's structure and ground state.", "r²SCAN puts Cu's and Ag's filled d levels too high, so such a compound's gap is typically 0.8 to 1.5 eV too narrow, and can close."], "structure": {"cell": {"a": 8.394, "c": 3.824}, "sites": [["Li", "8i", 0.3518, 0, 0], ["Cu", "8h", 0.3412, 0.3412, 0], ["O", "8j", 0.1904, 0.5, 0]], "relaxed_in": "r²SCAN", "starting_structure": "a measured one from the Crystallography Open Database"}, "values": {"net_doping_per_cm3": [1e+18, 1e+19, 1e+20, 1e+21], "seebeck_coefficient_microvolt_per_K": {"300 K": [-485, -290, -119, -30], "600 K": [-577, -380, -192, -59], "900 K": [-631, -434, -241, -86]}, "seebeck_coefficient_with_scattering_by_density_of_states_microvolt_per_K": {"300 K": [-434, -241, -83, -10], "600 K": [-525, -329, -146, -20], "900 K": [-576, -378, -188, -33]}, "seebeck_coefficient_by_axis_microvolt_per_K": {"a": {"300 K": [-486, -291, -120, -32], "600 K": [-579, -382, -194, -62], "900 K": [-634, -436, -243, -88]}, "c": {"300 K": [-484, -289, -118, -27], "600 K": [-575, -378, -190, -55], "900 K": [-628, -430, -237, -82]}}, "conductivity_over_relaxation_time_1e18_per_ohm_m_s": {"300 K": [0.046, 0.46, 4.5, 37], "600 K": [0.044, 0.44, 4.3, 36], "900 K": [0.042, 0.42, 4.1, 34]}, "conductivity_over_relaxation_time_by_axis_1e18_per_ohm_m_s": {"a": {"300 K": [0.043, 0.42, 4.1, 35], "600 K": [0.041, 0.41, 4.0, 35], "900 K": [0.039, 0.39, 3.8, 33]}, "c": {"300 K": [0.054, 0.54, 5.1, 40], "600 K": [0.051, 0.5, 4.9, 39], "900 K": [0.047, 0.47, 4.6, 37]}}, "fermi_level_above_the_conduction_band_bottom_eV": {"300 K": [-0.08, -0.02, 0.07, 0.34], "600 K": [-0.22, -0.1, 0.04, 0.33], "900 K": [-0.38, -0.2, 0.0, 0.31]}, "conductivity_mass_in_electron_masses": {"300 K": [0.61, 0.61, 0.63, 0.77], "600 K": [0.64, 0.64, 0.65, 0.79], "900 K": [0.68, 0.68, 0.69, 0.83]}, "seebeck_mass_in_electron_masses": {"300 K": [0.94, 0.94, 0.96, 1.0], "600 K": [0.96, 0.96, 0.97, 1.0], "900 K": [0.97, 0.97, 0.98, 1.0]}, "highest_power_factor_over_relaxation_time_1e10_W_per_m_K2_s": {"300 K": 6.4, "600 K": 17, "900 K": 30}, "doping_at_that_power_factor_per_cm3": {"300 K": 9e+19, "600 K": 2e+20, "900 K": 4e+20}, "seebeck_coefficient_at_that_power_factor_microvolt_per_K": {"300 K": -126, "600 K": -138, "900 K": -144}, "gap_of_these_bands_eV": 2.29}, "ground_state": {"method": "r²SCAN", "program": "dft", "energy_above_hull_meV_per_atom": 0, "magnetic_order": "none"}, "notes_on_the_results": {"notes": ["The bands are r²SCAN's, corrected by a fit to HSE06's own levels at 44 k-points. Near the edges the fit misses a point that is left out of it by about 7 meV, on average.", "The bands have a gap of 2.29 eV, against a gap of 1.49 eV in r²SCAN with spin–orbit coupling.", "Within 0.3 eV of their bottom, the conduction bands have minima at a point near k = (0, 0, 0.57) (2 valleys). Here k is in the reciprocal axes of the conventional cell. Valleys with a barrier of under 15 meV between them count as one."]}, "run_times": {"this_property": ["r²SCAN+SOC single point with band energies, 4 runs (12 atoms, 81 k-points): from 6 s (bands at 14 k-points) to 16 s (bands at 66 k-points) on 16 vCPUs (AMD EPYC), summing to 42 s.", "r²SCAN+SOC single point with band energies, 2 runs (12 atoms, 81 k-points): 13 s (bands at 6 k-points) and 15 s (bands at 8 k-points) on 4 vCPUs (AMD EPYC).", "Gaussian-process model of a hybrid's correction to the bands, 3 runs: 1 to 2 s each on 4 vCPUs (AMD EPYC), summing to 4 s.", "HSE06+SOC single point with band energies, 2 runs (12 atoms, 24 k-points, light settings): 52 s (bands at 20 k-points) and 53 s (bands at 16 k-points) on 16 vCPUs (AMD EPYC).", "BoltzTraP2, band interpolation and Boltzmann transport (12 atoms, 6 bands, 102 irreducible k-points): 5 s on 4 vCPUs (AMD EPYC).", "BoltzTraP2, band interpolation and search for valleys (12 atoms, 6 bands, 102 irreducible k-points): 3 s on 4 vCPUs (AMD EPYC).", "Together these used 42 vCPU-minutes."]}}